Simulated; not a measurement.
{"formula": "PdO2", "space_group": "Pnnm", "property": "spin–orbit splittings at the band edges", "method": {"name": "r²SCAN with spin–orbit coupling", "program": "dft", "known_error": "In our tests on 11 semiconductors with no atom heavier than tellurium, r²SCAN's split-off energies were typically 5% under the measured ones (in Carrier and Wei, arXiv:cond-mat/0403409), while its gaps are usually too narrow, and its spin splittings have had only one test against measurement (Sakano et al., arXiv:1205.3005)."}, "notes": ["The bands, and so the gap, were made self-consistent with spin–orbit coupling, with no atom moved.", "The crystal has an inversion, which with time reversal keeps every level twofold, so no band's spins are split.", "Coordinates of k are in the reciprocal axes of the conventional cell."], "caution": "The crystal's structure or ground state is in some doubt; see the notes after the results.", "structure": {"cell": {"a": 4.499, "b": 4.507, "c": 3.092}, "sites": [["Pd", "2a", 0, 0, 0], ["O", "4g", 0.3599, 0.2576, 0]], "relaxed_in": "r²SCAN", "starting_structure": "a calculated one from the Open Quantum Materials Database"}, "values": {"r²SCAN_gap_without_the_coupling_eV": 0.43, "r²SCAN_gap_with_the_coupling_eV": 0.44, "valence_top_at": "near k = (0, 0, 0.44)", "conduction_bottom_at": "near k = (0, 0.44, 0.4)", "valence_spin_splitting_meV": 0, "valence_spin_splitting_coefficient_α_eV_Å": 0, "conduction_spin_splitting_meV": 0, "conduction_spin_splitting_coefficient_α_eV_Å": 0}, "ground_state": {"method": "r²SCAN", "program": "dft", "energy_above_hull_meV_per_atom": 0, "magnetic_order": "none"}, "notes_on_the_results": {"notes": ["Without the coupling, neither edge is a threefold level that lies clear of the other bands, so no split-off energy is given.", "The remaining notes are on the crystal's structure and ground state.", "In r²SCAN, a gap as narrow as this crystal's is often half the real one, or less."]}, "run_times": {"this_property": ["r²SCAN+SOC single point with band energies (6 atoms, 240 k-points, with a search for the band edges over many further k-points): 9 s on 16 vCPUs (AMD EPYC)."]}}